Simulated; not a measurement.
{"formula": "La4Cu3Zn", "space_group": "Pmm2", "property": "Bader charges", "method": {"name": "r²SCAN, with Bader's analysis of the density", "program": "our DFT code", "known_error": "In our tests on over 100 crystals, our DFT code's and VASP's mean charges of an element differed by 0.01 e in the median, and by about 0.3 e at most, in perchlorates, where our DFT code's match a calculation with all the electrons."}, "notes": ["Sites are numbered by element in the order of the structure's list, and are given only where an element's atoms differ by 0.05 e or more.", "A Bader charge is not an oxidation state: in a salt it's usually smaller, and in an alloy it also counts how the atoms share the space.", "Our own script averages the atoms' charges, and gives any maximum of the density on a bond between two like atoms of a non-metal or metalloid to those atoms.", "Electrons between the atoms, as in an electride, count as an atom's unless the density has a maximum there."], "caution": "The crystal's structure or ground state is in some doubt; see the notes after the results.", "structure": {"cell": {"a": 4.485, "b": 4.5, "c": 9.998}, "sites": [["La", "1a", 0, 0, 0], ["La", "1b", 0, 0.5, 0.3088], ["La", "1c", 0.5, 0, 0.4939], ["La", "1d", 0.5, 0.5, 0.7877], ["Cu", "1a", 0, 0, 0.698], ["Cu", "1b", 0, 0.5, 0.5937], ["Cu", "1c", 0.5, 0, 0.2059], ["Zn", "1d", 0.5, 0.5, 0.0961]], "relaxed_in": "r²SCAN", "starting_structure": "a calculated one from the Alexandria database"}, "values": {"mean_charges_e": {"La": 1.06, "Cu": -1.09, "Zn": -0.98}, "charges_of_unlike_sites_e": {"La1": 1.1, "La2": 1.03, "La3": 1.03, "La4": 1.09, "Cu1": -1.06, "Cu2": -1.07, "Cu3": -1.14}, "mean_basin_volumes_Å3": {"La": 27.0, "Cu": 23.0, "Zn": 24.6}}, "ground_state": {"method": "r²SCAN", "program": "our DFT code", "energy_above_hull_meV_per_atom": 18, "magnetic_order": "none"}, "notes_on_the_results": {"notes": ["The remaining notes are on the crystal's structure and ground state.", "The crystal's relaxation moved far from the starting structure."]}, "run_times": {"this_property": ["Our DFT code, r²SCAN single point with Bader charges (8 atoms, 432 k-points): 65 s on 4 vCPUs (AMD EPYC)."]}}